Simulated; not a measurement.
{"series": "Guests making the same hops into vacancies of amorphous Ru₇₂B₂₈, in which only the guest changes", "guest": "Ag", "host": "amorphous Ru₇₂B₂₈", "what": "One Ag atom on a site of Ru, hopping into a vacancy of that site's element beside it. A real glass needn't diffuse by vacancies, which can close up, above all when it's warm.", "method": "Plane-wave PAW DFT in our DFT code, in neutral cells at the host's own lattice, with a Gaussian smearing of 0.1 eV and no vibrational terms. r²SCAN relaxed the atoms to about 0.025 eV/Å, and ran climbing-image elastic bands to 0.06, at the one k-point (¼, ¼, ¼) and without the program's default test that a top has only one unstable direction. Its energies are single points with a search for lower electronic states, on a shifted 2×2×2 mesh, with a smooth cutoff centred on 510 eV, and are extrapolated to no smearing. PBEsol and RPBE have the same structures, scaled to the host's volume in that functional, with no relaxation or search of their own, so a very low barrier can come out negative. They start from r²SCAN's state, or for a foreign guest from V to Ni afresh, with a moment on it.", "search": "The learned potential PET-MAD-S 1.6 tried 24 random vacancies, each with up to three of its nearest like atoms. 24 stayed open at both ends of a hop with a barrier, and each took its easiest such hop. r²SCAN ran 12 of them for the host's own atom, and these are among those that it confirmed. So they aren't a fair sample of all its sites, and probably favour that atom over a guest. A guest starts from that atom's band. The potential also relaxed three bowed paths for it, and r²SCAN ran the lowest that went another way, if that was about as low. Other neighbours' hops, and the vacancy's way back round the guest, weren't tried.", "definitions": "The substitution energy is that of exchanging a host atom for the guest, with both elements as reservoirs. It and the binding count from any lower state to which the host relaxed once its atom was put back (host_settled_by_eV). A vacancy's formation energy is against its own element too. The binding is positive where the guest makes the vacancy cheaper to form. The barrier is the path's top over its start. The activation over the host's own atom is the guest's barrier, less that atom's on the same hop and less the binding. An element's reference is its crystal, relaxed in each functional: face-centred cubic Ag; hexagonal close-packed Ru. A rate is (kT/h) exp(−barrier/kT), with that prefactor assumed, for a guest that is already at the start. It ignores the hop back, and so is no rate of diffusion. Neighbours lie within 0.45 Å of the sum of the two covalent radii. Charges and volumes are Bader's, and are null where the program warned of unstable basins at or beside the guest, and for Be, whose charges proved erratic. Moments are Hirshfeld's, and in a host that is otherwise no magnet a small one on the cell alone may be an artefact. atoms_near lists those within 3.6 Å of the guest, by their x, y and z from it in Å. band is at the one k-point, and gives each image's distance of the guest from its start in Å, and its energy in eV. Of the other bands, an unfinished one was usually stopped as too high, so its top is no saddle, and one to no well ends under 0.05 eV below its top. band's_warnings are the program's own codes. estimated_change_at_a_relaxed_volume_eV comes from the pressures and the bulk modulus, and isn't included in any value.", "lab_check": "This missed its check. In 16 cases in Pd–Cu–Si and Fe–Ni–B glasses, changes between guests in the main method's mean activation over the host's own atom were set against those in measured activation energies of diffusion (as tabulated by Faupel et al., Rev. Mod. Phys., 2003). They were off by a mean of 0.92 eV, or 105% of their measured size, and 20 of the 45 over 0.3 eV had the right sign. No barrier, binding, substitution energy or vacancy's energy was checked by itself.", "known_errors": "Sites differ, and one guest's barriers in one host scatter by a median 60% of their mean. A missed path leaves a barrier too high. Twice as many bowed paths from another seed moved 48 barriers by a mean of 0.000 eV (0.0% of their mean size). Going from the one k-point to the mesh moved 1309 barriers of voids and vacancies by a mean of 0.05 eV (5% of their mean size), and a 3×3×3 mesh then moved 16 voids' barriers by a mean of 0.02 eV (1% of their mean size). VASP's r²SCAN, on the same structures, differed from 23 barriers by a mean of 0.005 eV (0.5% of their mean size). The test of a top's order left 13 voids' barriers unchanged, 12 of them in metallic glasses. Three more, in trial cells of nitrides, gave no comparison, as the repeat found a lower start. No larger cell was tried.", "the_host": {"cells": "3 periodic cells with no surface, chosen from four or five for a low energy and no strong Bragg peak, though so small a cell can be partly ordered or demixed. Learned potentials quenched them from the melt (NEP89, under 1 GPa, at about 10, 40 and 600 K/ps). The learned PET-MAD-S 1.6 annealed each briefly and kept whichever of 270 or more local disturbances, swaps of unlike atoms among them, lowered it, and r²SCAN relaxed it to about zero stress. Such a glass can still settle further, and a deposited film can be more porous, less pure or crystalline.", "atoms_in_a_cell": {"B": 30, "Ru": 78}, "in_r²SCAN_without_spin": {"density_g_cm3": 10.73, "one_cell's_rough_bulk_modulus_GPa": 310, "states_at_the_Fermi_level_per_eV_and_atom": 0.76, "mean_Bader_charges_e": {"B": -0.12, "Ru": 0.05}}}, "over_the_hops": {"on_Ru_sites": {"substitution_energy_eV": {"count": 4, "mean": {"r²SCAN": 1.46, "PBEsol": 1.39, "RPBE": 1.45}, "r²SCAN's_range": [1.24, 1.68], "r²SCAN's_standard_error": 0.11, "methods'_agreement_beyond_0.05_eV": {"on_each_member's_sign": {"agree": 4, "disagree": 0}, "on_each_pair's_order": {"agree": 5, "disagree": 0, "too_close_to_tell": 1}}}, "binding_to_the_vacancy_eV": {"count": 3, "mean": {"r²SCAN": 0.42, "PBEsol": 0.46, "RPBE": 0.43}, "r²SCAN's_range": [0.14, 0.67], "r²SCAN's_standard_error": 0.16, "methods'_agreement_beyond_0.05_eV": {"on_each_member's_sign": {"agree": 3, "disagree": 0}, "on_each_pair's_order": {"agree": 3, "disagree": 0}}}, "barrier_eV": {"count": 2, "mean": {"r²SCAN": 0.45, "PBEsol": 0.48, "RPBE": 0.4}, "r²SCAN's_range": [0.32, 0.58], "r²SCAN's_standard_error": 0.13, "methods'_agreement_beyond_0.05_eV": {"on_each_member's_sign": {"agree": 2, "disagree": 0}, "on_each_pair's_order": {"agree": 1, "disagree": 0}}}, "activation_over_the_host's_own_atom_eV": {"count": 2, "mean": {"r²SCAN": -0.88, "PBEsol": -0.91, "RPBE": -0.87}, "r²SCAN's_range": [-1.25, -0.51], "r²SCAN's_standard_error": 0.37, "methods'_agreement_beyond_0.05_eV": {"on_each_member's_sign": {"agree": 2, "disagree": 0}, "on_each_pair's_order": {"agree": 1, "disagree": 0}}}}}, "hops": [{"hop": 1, "cell": 1, "between_sites_of": "Ru", "no_barrier": "From both sites the guest relaxed to within 1 Å of one place, so it makes no hop between them.", "no_binding": "The guest's places with and without the vacancy are 2.1 Å apart, so the difference between two sites would count as binding.", "doubts": ["At the start, the guest lies over 1 Å from its place in the hop of the host's own atom."], "substitution_energy_eV": {"r²SCAN": 1.61, "PBEsol": 1.48, "RPBE": 1.6}, "barrier_of_the_host's_own_atom_eV": {"r²SCAN": 0.53, "PBEsol": 0.41, "RPBE": 0.45}, "vacancy's_formation_energy_with_no_guest_eV": {"r²SCAN": 1.32, "PBEsol": 1.59, "RPBE": 1.26}, "in_r²SCAN": {"with_no_vacancy": {"distance_from_the_site_Å": 0.2, "neighbours": {"B": {"count": 3, "shortest_Å": 2.15, "mean_Å": 2.35}, "Ru": {"count": 10, "shortest_Å": 2.68, "mean_Å": 2.85}}, "charge_e": -0.02, "volume_Å³": 14.0, "moment_μB": 0.0}, "at_the_start": {"neighbours": {"B": {"count": 1, "shortest_Å": 2.48, "mean_Å": 2.48}, "Ru": {"count": 11, "shortest_Å": 2.79, "mean_Å": 2.95}}, "charge_e": 0.11, "volume_Å³": 16.0, "moment_μB": 0.0, "atoms_near": "B -0.17 1.63 1.86; Ru -1.25 1.53 -1.97; B -1.70 -1.87 1.22; Ru -0.95 -1.24 -2.34; Ru 0.84 -0.28 2.73; Ru 2.07 1.73 0.97; B 0.00 -2.33 1.74; Ru 1.97 -1.93 0.92; Ru -0.03 2.95 0.18; Ru -2.71 -1.10 -0.42; Ru 1.62 1.87 -1.66; Ru -0.53 -2.93 -0.27; Ru 1.39 -0.49 -2.76; B 2.04 -1.99 -1.30; Ru 3.10 -0.21 -0.72; B -2.11 2.68 -0.45"}}}, {"hop": 2, "cell": 1, "between_sites_of": "Ru", "no_barrier": "From both sites the guest relaxed to within 1 Å of one place, so it makes no hop between them.", "substitution_energy_eV": {"r²SCAN": 1.24, "PBEsol": 1.21, "RPBE": 1.22}, "binding_to_the_vacancy_eV": {"r²SCAN": 0.67, "PBEsol": 0.69, "RPBE": 0.67}, "barrier_of_the_host's_own_atom_eV": {"r²SCAN": 0.56, "PBEsol": 0.57, "RPBE": 0.46}, "vacancy's_formation_energy_with_no_guest_eV": {"r²SCAN": 1.85, "PBEsol": 2.08, "RPBE": 1.79}, "in_r²SCAN": {"with_no_vacancy": {"distance_from_the_site_Å": 0.2, "neighbours": {"B": {"count": 2, "shortest_Å": 2.39, "mean_Å": 2.48}, "Ru": {"count": 11, "shortest_Å": 2.6, "mean_Å": 2.83}}, "charge_e": -0.04, "volume_Å³": 14.2, "moment_μB": 0.0}, "at_the_start": {"neighbours": {"B": {"count": 1, "shortest_Å": 2.4, "mean_Å": 2.4}, "Ru": {"count": 9, "shortest_Å": 2.73, "mean_Å": 2.92}}, "charge_e": 0.11, "volume_Å³": 16.1, "moment_μB": 0.0, "atoms_near": "B -1.28 -1.38 -1.49; Ru 2.01 1.73 -0.67; Ru -0.37 -0.98 2.55; Ru 0.16 -0.09 -2.76; B 2.64 0.10 0.84; B -1.97 0.15 -2.01; Ru 1.26 1.81 1.82; Ru -1.98 1.08 1.76; Ru -2.84 -0.67 -0.20; B 1.95 -1.42 1.77; Ru -2.09 2.04 -0.91; Ru -1.40 -2.74 0.41; B 2.11 -0.57 -2.27; Ru -0.31 3.21 0.26; B -0.35 1.09 3.23; Ru 0.05 -2.86 -2.09"}}}, {"hop": 3, "cell": 2, "between_sites_of": "Ru", "barrier_eV": {"r²SCAN": 0.32, "PBEsol": 0.31, "RPBE": 0.26}, "end_over_start_eV": {"r²SCAN": 0.25, "PBEsol": 0.2, "RPBE": 0.18}, "substitution_energy_eV": {"r²SCAN": 1.31, "PBEsol": 1.2, "RPBE": 1.32}, "binding_to_the_vacancy_eV": {"r²SCAN": 0.47, "PBEsol": 0.46, "RPBE": 0.45}, "activation_over_the_host's_own_atom_eV": {"r²SCAN": -0.51, "PBEsol": -0.49, "RPBE": -0.53}, "barrier_of_the_host's_own_atom_eV": {"r²SCAN": 0.37, "PBEsol": 0.34, "RPBE": 0.35}, "vacancy's_formation_energy_with_no_guest_eV": {"r²SCAN": 1.36, "PBEsol": 1.6, "RPBE": 1.32}, "log10_of_the_hop's_rate_per_s": {"100 °C": {"r²SCAN": 8.6, "PBEsol": 8.6, "RPBE": 9.3, "spread": 0.7}, "400 °C": {"r²SCAN": 10.8, "PBEsol": 10.8, "RPBE": 11.2, "spread": 0.4}}, "in_r²SCAN": {"with_no_vacancy": {"distance_from_the_site_Å": 0.0, "neighbours": {"B": {"count": 1, "shortest_Å": 2.32, "mean_Å": 2.32}, "Ru": {"count": 10, "shortest_Å": 2.59, "mean_Å": 2.71}}, "charge_e": -0.05, "volume_Å³": 13.7, "moment_μB": 0.0}, "at_the_start": {"neighbours": {"B": {"count": 1, "shortest_Å": 2.26, "mean_Å": 2.26}, "Ru": {"count": 9, "shortest_Å": 2.65, "mean_Å": 2.75}}, "charge_e": 0.01, "volume_Å³": 15.0, "moment_μB": 0.0, "atoms_near": "B -1.88 0.78 -0.97; Ru -0.36 -2.35 1.17; Ru 1.61 -0.70 2.00; Ru 2.13 0.31 -1.60; Ru -0.23 1.99 -1.81; Ru 1.63 -2.14 -0.48; Ru -1.65 2.10 0.67; Ru -2.61 -0.48 0.84; Ru 2.13 1.75 0.57; Ru 0.45 1.67 2.42; B 0.14 0.13 -2.98; B -2.67 -0.76 -1.29; B -1.78 0.94 2.37; Ru -0.77 -0.58 3.29"}, "at_the_top": {"neighbours": {"B": {"count": 3, "shortest_Å": 2.25, "mean_Å": 2.41}, "Ru": {"count": 11, "shortest_Å": 2.63, "mean_Å": 2.99}}, "charge_e": 0.11, "volume_Å³": 15.3, "moment_μB": 0.0, "atoms_near": "B -1.60 1.54 -0.37; B 0.56 0.68 -2.32; B -2.43 -0.05 -0.57; Ru -0.01 -1.79 1.92; Ru 2.08 -1.60 0.32; Ru 2.49 0.83 -0.87; Ru 0.18 2.54 -1.10; Ru -2.26 0.05 1.62; Ru -1.68 0.88 -2.39; B -0.31 -0.75 -3.01; Ru -1.20 2.59 1.37; Ru -0.10 -3.20 -0.28; Ru 1.87 -0.12 2.62; Ru 1.82 -1.11 -2.48; Ru -2.39 -2.28 0.58; Ru 2.37 2.28 1.22"}, "moving_most_across_the_top": "the guest", "at_the_end": {"neighbours": {"B": {"count": 4, "shortest_Å": 2.31, "mean_Å": 2.42}, "Ru": {"count": 10, "shortest_Å": 2.65, "mean_Å": 2.92}}, "charge_e": 0.14, "volume_Å³": 14.8, "moment_μB": 0.0}, "jump_Å": 1.69, "neighbours_left_behind": 4, "other_atoms_that_moved_over_1_Å": [], "band": [[0.0, 0.0], [0.1, 0.03], [0.5, 0.18], [0.7, 0.28], [1.0, 0.33], [1.3, 0.28], [1.5, 0.23], [1.7, 0.21]], "moved_with_spin": false, "rise_in_the_cell's_pressure_from_start_to_top_GPa": -0.11, "estimated_change_at_a_relaxed_volume_eV": {"barrier": 0.0}}}, {"hop": 4, "cell": 3, "between_sites_of": "Ru", "doubts": ["Some of these results are doubtful; see the notes after them."], "barrier_eV": {"r²SCAN": 0.58, "PBEsol": 0.64, "RPBE": 0.53}, "end_over_start_eV": {"r²SCAN": -0.02, "PBEsol": -0.17, "RPBE": -0.02}, "substitution_energy_eV": {"r²SCAN": 1.68, "PBEsol": 1.67, "RPBE": 1.65}, "binding_to_the_vacancy_eV": {"r²SCAN": 0.14, "PBEsol": 0.22, "RPBE": 0.17}, "activation_over_the_host's_own_atom_eV": {"r²SCAN": -1.25, "PBEsol": -1.32, "RPBE": -1.21}, "barrier_of_the_host's_own_atom_eV": {"r²SCAN": 1.7, "PBEsol": 1.74, "RPBE": 1.56}, "vacancy's_formation_energy_with_no_guest_eV": {"r²SCAN": 1.11, "PBEsol": 1.45, "RPBE": 1.13}, "log10_of_the_hop's_rate_per_s": {"100 °C": {"r²SCAN": 5.0, "PBEsol": 4.2, "RPBE": 5.8, "spread": 1.6}, "400 °C": {"r²SCAN": 8.8, "PBEsol": 8.3, "RPBE": 9.2, "spread": 0.9}}, "in_r²SCAN": {"with_no_vacancy": {"distance_from_the_site_Å": 0.3, "neighbours": {"B": {"count": 3, "shortest_Å": 2.34, "mean_Å": 2.41}, "Ru": {"count": 10, "shortest_Å": 2.64, "mean_Å": 2.84}}, "charge_e": 0.05, "volume_Å³": 14.0, "moment_μB": 0.0}, "at_the_start": {"neighbours": {"B": {"count": 3, "shortest_Å": 2.23, "mean_Å": 2.36}, "Ru": {"count": 9, "shortest_Å": 2.6, "mean_Å": 2.86}}, "charge_e": 0.04, "volume_Å³": 15.1, "moment_μB": 0.0, "atoms_near": "B -0.73 0.81 -1.95; B 1.75 1.22 0.96; B 0.13 -1.45 2.04; Ru -1.87 -0.70 1.67; Ru 0.66 2.25 -1.24; Ru 1.32 -2.14 -1.11; Ru -2.37 -1.10 -0.94; Ru 2.20 -0.78 1.54; Ru 2.68 0.59 -0.85; Ru -0.71 -2.79 0.47; Ru -0.03 2.53 1.67; B 1.78 -0.59 -2.39; Ru -0.02 0.32 3.29; B -1.44 2.45 -1.88; Ru -0.02 -0.46 -3.56"}, "at_the_top": {"neighbours": {"B": {"count": 2, "shortest_Å": 2.27, "mean_Å": 2.43}, "Ru": {"count": 6, "shortest_Å": 2.56, "mean_Å": 2.83}}, "charge_e": 0.14, "volume_Å³": 16.4, "moment_μB": 0.0, "atoms_near": "B 0.63 0.50 -2.12; Ru -1.00 -1.39 1.90; B -0.39 1.94 -1.69; Ru 1.73 1.77 -0.86; Ru -1.69 -1.93 -0.75; B 2.48 0.62 1.10; Ru 0.87 1.98 1.83; B 1.08 -1.98 1.98; Ru -1.53 0.22 -2.58; Ru -1.56 0.90 2.76; Ru -0.12 3.36 -0.15; B -2.96 1.36 0.93; Ru 2.15 -2.65 -0.76; Ru 0.11 -3.46 0.73; Ru 0.85 -0.29 3.42; B 2.58 -1.19 -2.13"}, "moving_most_across_the_top": "the guest", "at_the_end": {"neighbours": {"B": {"count": 3, "shortest_Å": 2.27, "mean_Å": 2.36}, "Ru": {"count": 11, "shortest_Å": 2.71, "mean_Å": 2.89}}, "charge_e": 0.07, "volume_Å³": 14.4, "moment_μB": 0.0}, "jump_Å": 2.36, "neighbours_left_behind": 7, "other_atoms_that_moved_over_1_Å": ["B 1.1"], "band": [[0.0, 0.0], [0.2, 0.09], [0.7, 0.49], [1.1, 0.57], [1.7, 0.35], [2.1, 0.19], [2.2, 0.05], [2.3, 0.0], [2.4, 0.03], [2.4, 0.15], [2.4, 0.01]], "band's_warnings": ["neb_end_point"], "moved_with_spin": false, "rise_in_the_cell's_pressure_from_start_to_top_GPa": 0.31, "estimated_change_at_a_relaxed_volume_eV": {"barrier": 0.0}}, "notes_on_the_results": {"doubts": ["At the start, a host atom lies over 1 Å from its place in the hop of the host's own atom."]}}], "run_times": ["r²SCAN relaxations and elastic bands in our DFT code, for a hop into a vacancy, 4 runs (107 atoms): 33 to 49 s each on one H200.", "searches for lower electronic states, and single points in r²SCAN, PBEsol and RPBE, in our DFT code, 4 runs (107 atoms): 2,518 to 3,201 s each on 16 vCPUs (AMD EPYC, Intel Xeon).", "a search for paths on the learned potential PET-MAD-S 1.6, 4 runs (107 atoms): 75 to 939 s each on 4 vCPUs (AMD EPYC).", "r²SCAN relaxations and elastic bands in our DFT code, for a hop into a vacancy, 4 runs (107 atoms): 20 to 50 s each on one H100.", "searches for lower electronic states, and single points in r²SCAN, PBEsol and RPBE, in our DFT code, 9 runs (107 to 108 atoms): 31 to 107 s each on one H100.", "r²SCAN relaxations in our DFT code, of a guest on the host's site, 4 runs (108 atoms): 239 to 496 s each on 8 vCPUs (AMD EPYC, Intel Xeon).", "r²SCAN relaxation of an element's crystal in our DFT code, 2 runs (1 to 2 atoms): 8 to 12 s each on 8 vCPUs (AMD EPYC).", "PBEsol relaxation of an element's crystal in our DFT code, 2 runs (1 to 2 atoms): 6 to 9 s each on 8 vCPUs (AMD EPYC).", "RPBE relaxation of an element's crystal in our DFT code, 2 runs (1 to 2 atoms): 7 to 8 s each on 8 vCPUs (AMD EPYC).", "searches for lower electronic states, and single points in r²SCAN, PBEsol and RPBE, in our DFT code, 2 runs (108 atoms): 33 to 41 s each on one H200."]}